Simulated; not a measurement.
{"formula": "LaS2", "space_group": "P2_1/c", "property": "band gap", "method": {"name": "HSE06, without phonons or spin–orbit coupling, but for the values that name the coupling", "program": "dft", "known_error": "In our tests on 150 semiconductors to which it gave 1 to 4 eV, HSE06 missed the measured gap by 0.3 eV on average, and was up to about 1 eV too narrow in ionic ones."}, "notes": ["Coordinates of k are in the reciprocal axes of the conventional cell."], "values": {"band_gap_eV": 1.33, "gap_type": "indirect", "valence_top_at": "zone-boundary point k = (0.5, 0.5, −0.5)", "conduction_bottom_at": "Γ", "least_direct_gap_eV": 1.84, "least_direct_gap_at": "Γ", "band_gap_with_spin_orbit_eV": 1.33}, "structure": {"cell": {"a": 8.215, "b": 4.149, "c": 8.226, "beta": 90.08}, "sites": [["La", "4e", 0.2232, 0.2082, 0.3695], ["S", "4e", 0.1347, 0.7352, 0.1261], ["S", "4e", 0.4974, 0.65, 0.3954]], "relaxed_in": "r²SCAN", "starting_structure": "a calculated one from the Materials Project"}, "ground_state": {"method": "r²SCAN", "program": "dft", "energy_above_hull_meV_per_atom": 0, "band_gap_eV": 0.93, "magnetic_order": "none"}, "notes_on_the_results": {"notes": ["Spin–orbit coupling doesn't change the gap in r²SCAN on this structure, and so is taken not to change HSE06's."]}, "run_times": {"this_property": ["HSE06 single point (12 atoms, 72 k-points): 5.8 min on 16 vCPUs (Intel Xeon).", "r²SCAN+SOC single point with band energies (12 atoms, 60 k-points, with a search for the band edges): 5.2 min on 16 vCPUs (Intel Xeon).", "Together these used 2.9 vCPU-hours.", "Of these, the runs added for a study of the band edges with spin–orbit coupling used 83 vCPU-minutes."]}}